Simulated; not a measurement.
{"formula": "NiPt", "space_group": "Pm", "property": "Bader charges", "method": {"name": "r²SCAN, with Bader's analysis of the density", "program": "our DFT code", "known_error": "In our tests on over 100 crystals, our DFT code's and VASP's mean charges of an element differed by 0.01 e in the median, and by about 0.3 e at most, in perchlorates, where our DFT code's match a calculation with all the electrons."}, "notes": ["Sites are numbered by element in the order of the structure's list, and are given only where an element's atoms differ by 0.05 e or more.", "A Bader charge is not an oxidation state: in a salt it's usually smaller, and in an alloy it also counts how the atoms share the space.", "Our own script averages the atoms' charges, and gives any maximum of the density on a bond between two like atoms of a non-metal or metalloid to those atoms.", "Electrons between the atoms, as in an electride, count as an atom's unless the density has a maximum there.", "The values leave out spin–orbit coupling.", "The remaining notes are on the crystal's structure and ground state.", "r²SCAN can give a metal moments that are too large, or that the real one lacks, and can choose the wrong order."], "caution": "The crystal's structure or ground state is in some doubt; see the notes after the results.", "structure": {"cell": {"a": 7.891, "b": 2.706, "c": 7.935, "beta": 109.61}, "sites": [["Ni", "1a", 0, 0, 0], ["Ni", "1a", 0.0003, 0, 0.3347], ["Ni", "1a", 0.4882, 0, 0.5057], ["Ni", "1a", 0.4991, 0, 0.8295], ["Ni", "1b", 0.257, 0.5, 0.5924], ["Ni", "1b", 0.757, 0.5, 0.4198], ["Pt", "1a", 0.5113, 0, 0.186], ["Pt", "1a", 0.9999, 0, 0.6535], ["Pt", "1b", 0.2418, 0.5, 0.2657], ["Pt", "1b", 0.255, 0.5, 0.916], ["Pt", "1b", 0.7331, 0.5, 0.7385], ["Pt", "1b", 0.7635, 0.5, 0.0888]], "relaxed_in": "r²SCAN", "starting_structure": "a calculated one from the Alexandria database"}, "values": {"mean_charges_e": {"Ni": 0.37, "Pt": -0.37}, "charges_of_unlike_sites_e": {"Ni1": 0.4, "Ni2": 0.39, "Ni3": 0.35, "Ni4": 0.37, "Ni5": 0.32, "Ni6": 0.36, "Pt1": -0.26, "Pt2": -0.37, "Pt3": -0.44, "Pt4": -0.33, "Pt5": -0.41, "Pt6": -0.38}, "mean_basin_volumes_Å3": {"Ni": 10.4, "Pt": 16.2}}, "ground_state": {"method": "r²SCAN", "program": "our DFT code", "energy_above_hull_meV_per_atom": 37, "magnetic_order": "ferromagnetic"}, "notes_on_the_results": {"notes": ["The remaining notes are on the crystal's structure and ground state.", "The crystal lies 37 meV per atom above another structure of this formula, one from the Materials Project in space group P4/mmm."]}, "run_times": {"this_property": ["Our DFT code, r²SCAN single point with Bader charges (12 atoms, 648 k-points, spin-polarised): 4.4 min on 16 vCPUs (AMD EPYC)."]}}